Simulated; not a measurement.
{"formula": "AgMgGe2O6", "space_group": "C2/c", "property": "Bader charges", "method": {"name": "r²SCAN, with Bader's analysis of the density", "program": "our DFT code", "known_error": "In our tests on over 100 crystals, our DFT code's and VASP's mean charges of an element differed by 0.01 e in the median, and by about 0.3 e at most, in perchlorates, where our DFT code's match a calculation with all the electrons."}, "notes": ["Sites are numbered by element in the order of the structure's list, and are given only where an element's atoms differ by 0.05 e or more.", "A Bader charge is not an oxidation state: in a salt it's usually smaller, and in an alloy it also counts how the atoms share the space.", "Our own script averages the atoms' charges, and gives any maximum of the density on a bond between two like atoms of a non-metal or metalloid to those atoms.", "The remaining notes are on the crystal's structure and ground state.", "r²SCAN can choose the wrong magnetic order, or give one to a crystal that really has none."], "caution": "The crystal's structure or ground state is in some doubt; see the notes after the results.", "structure": {"cell": {"a": 9.822, "b": 9.718, "c": 5.148, "beta": 101.56}, "sites": [["Ag", "4e", 0, 0.0961, 0.25], ["Mg", "4e", 0, 0.7248, 0.25], ["Ge", "8f", 0.1983, 0.4093, 0.2954], ["O", "8f", 0.1141, 0.279, 0.1097], ["O", "8f", 0.1203, 0.1099, 0.6416], ["O", "8f", 0.1485, 0.4336, 0.6102]], "relaxed_in": "r²SCAN", "starting_structure": "a calculated one from the Alexandria database"}, "values": {"mean_charges_e": {"Ag": 1.07, "Mg": 1.78, "Ge": 2.45, "O": -1.29}, "charges_of_unlike_sites_e": {"O1": -1.31, "O2": -1.23, "O3": -1.33}, "mean_basin_volumes_Å3": {"Ag": 14.6, "Mg": 4.9, "Ge": 8.0, "O": 14.2}}, "ground_state": {"method": "r²SCAN", "program": "our DFT code", "energy_above_hull_meV_per_atom": 85, "magnetic_order": "antiferromagnetic"}, "notes_on_the_results": {"notes": ["The remaining notes are on the crystal's structure and ground state.", "Without a U, the gap in r²SCAN of a compound with moments on an open d shell can be several times too narrow."]}, "run_times": {"this_property": ["Our DFT code, r²SCAN single point with Bader charges (40 atoms, 80 k-points, spin-polarised): 58 s on 16 vCPUs (AMD EPYC)."]}}